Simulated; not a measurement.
{"formula": "Eu2SiSe4", "space_group": "P2_1/m", "property": "magnetic ground state among collinear orders", "method": {"name": "r²SCAN+rVV10", "program": "dft", "known_error": "On compounds whose moments are Eu's in our tests, it told rightly whether a magnet has a net moment or is an antiferromagnet in 40 of 65, gave a net moment to 25 of the 51 antiferromagnets, and gave moments to all 6 that have no magnetic order. Its competing phases and elements may have used any of our builds. Put on one zero, their energies agreed within 0.13 meV per atom in nine of ten, but about one magnetic run in fifty ended in another state."}, "notes": ["The moments are spins alone, and a site's is that within a sphere whose radius is about 0.4 of its atom's shortest bond.", "A label such as Eu1 counts that element's sites, in the structure's order.", "r²SCAN can make the volume of a compound of divalent Eu 5% too small.", "r²SCAN puts europium's filled 4f states too high, so the real gap may be much wider than r²SCAN's."], "caution": "Some of these results are doubtful; see the notes after them.", "values": {"magnetic_order": "ferromagnetic", "kind_of_order_is_decided_in_this_method": false, "net_moment_μB_per_formula_unit": 14.0, "magnetisation_T": 0.88, "site_moments_μB": {"Eu1": 6.87, "Eu2": 6.9}, "list_of_orders": [{"order": "parallel spins", "energy_meV_per_magnetic_atom": 0}, {"order": "spins opposed in half of the Eu1–Eu1 pairs at 4.51 Å, half of the Eu2–Eu2 pairs at 5.08 Å, half of the Eu1–Eu2 pairs at 6.24 Å, half at 6.26 Å, none at 6.59 Å and all of the Eu1–Eu1 pairs at 6.86 Å", "energy_meV_per_magnetic_atom": 0.8}, {"order": "spins opposed in all of the Eu1–Eu1 pairs at 4.51 Å, all of the Eu2–Eu2 pairs at 5.08 Å, all of the Eu1–Eu2 pairs at 6.24 Å, all at 6.26 Å, none at 6.59 Å and none of the Eu1–Eu1 pairs at 6.86 Å", "energy_meV_per_magnetic_atom": 1.1}]}, "structure": {"cell": {"a": 6.822, "b": 6.859, "c": 8.308, "beta": 107.9}, "sites": [["Eu", "2e", 0.2262, 0.25, 0.0553], ["Eu", "2e", 0.2614, 0.25, 0.5662], ["Si", "2e", 0.7759, 0.25, 0.1984], ["Se", "2e", 0.5867, 0.25, 0.3806], ["Se", "2e", 0.6006, 0.25, 0.9188], ["Se", "4f", 0.0022, 0.0046, 0.7414]], "relaxed_in": "r²SCAN+rVV10", "starting_structure": "a calculated one from the Open Quantum Materials Database"}, "ground_state": {"method": "r²SCAN+rVV10", "program": "dft", "energy_above_hull_meV_per_atom": 60}, "notes_on_the_results": {"notes": ["By their coarse meshes of k-points, the list's energies can be several meV off.", "Learned potentials relaxed some other structures of this formula and put them higher, and DFT didn't calculate them, so one may still be lower.", "The magnetic order is undecided, since the lowest states are too close to rank with confidence. One of them has opposed spins and no net moment, and the values are for another. The pairs that Se bridges at over 140° are Eu–Se–Eu at 6.24 to 6.86 Å (143 to 175°).", "This is the lowest state found from 26 collinear starts. The list's distances and energies, per Eu, are from rougher runs with fewer k-points, on the structure relaxed from parallel spins. With the full k-points, and relaxed only where that promised a gain, the best other state lies 0.8 meV per Eu higher. The gap depends on the order: in r²SCAN+rVV10 and on the same k-points, another state, with opposed spins and no net moment, has a gap that is 0.18 eV wider. The list leaves out further states, from +1.6 up."]}}